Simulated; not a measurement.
{"formula": "RaTlBi", "space_group": "P3m1", "property": "spin–orbit splittings at the band edges", "method": {"name": "r²SCAN with spin–orbit coupling", "program": "dft", "known_error": "In our tests on 11 semiconductors with no atom heavier than tellurium, r²SCAN's split-off energies were typically 5% under the measured ones (in Carrier and Wei, arXiv:cond-mat/0403409), while its gaps are usually too narrow, and its spin splittings have had only one test against measurement (Sakano et al., arXiv:1205.3005)."}, "notes": ["The bands, and so the gap, were made self-consistent with spin–orbit coupling, with no atom moved.", "Coordinates of k are in the reciprocal axes of the conventional cell.", "The remaining notes are on the crystal's structure and ground state.", "Nearly all the compounds of Ra from which the hull is built are copies of like elements' compounds, so a missing competing phase is likelier than usual.", "The ground state's two gaps alone don't show whether spin–orbit coupling has inverted the bands.", "Without spin–orbit coupling, the gap in r²SCAN+rVV10 of a compound of Pb, Bi or Po can be far wider than the real one, as it is in PbTe and Bi₂Te₃.", "With spin–orbit coupling a gap in r²SCAN+rVV10 is usually too narrow, unless the bands are inverted, so it needn't be nearer the real one than the gap without."], "caution": "Some of these results are doubtful; see the notes after them.", "values": {"r²SCAN_gap_without_the_coupling_eV": 0.79, "r²SCAN_gap_with_the_coupling_eV": 0.19, "valence_top_at": "near k = (0.17, 0.05, 0.23)", "conduction_bottom_at": "near k = (0.08, 0.08, 0.5)", "valence_spin_splitting_meV": 450, "conduction_spin_splitting_meV": 490}, "structure": {"cell": {"a": 5.065, "c": 5.377}, "sites": [["Ra", "1a", 0, 0, 0], ["Tl", "1b", "1/3", "2/3", 0.3718], ["Bi", "1c", "2/3", "1/3", 0.602]], "relaxed_in": "r²SCAN+rVV10", "starting_structure": "a guess, made by putting other elements into another crystal's structure, with its cell estimated from like compounds, by learned potentials and a fit to DFT's volumes"}, "ground_state": {"method": "r²SCAN+rVV10", "program": "dft", "energy_above_hull_meV_per_atom": 0, "magnetic_order": "none"}, "notes_on_the_results": {"notes": ["In so narrow a gap the coupling may have inverted the bands, which this calculation doesn't check.", "Without the coupling, neither edge is a threefold level that lies clear of the other bands, so no split-off energy is given.", "Spins at the valence edge: the band's two branches lie 454 meV apart. The edge is a valley away from the k-points at which time reversal makes them meet, so it has no linear coefficient. Of such points the band comes nearest to the edge at M, 241 meV lower, near which its branches part by 2αk, with α of 3.65 eV Å along [0 1 0], 0.60 roughly along [2 1 3], and next to nothing at right angles to both.", "Spins at the conduction edge: the band's two branches lie 486 meV apart. The edge is a valley away from the k-points at which time reversal makes them meet, so it has no linear coefficient. Of such points the band comes nearest to the edge at Γ, 188 meV higher, near which its branches part by 2αk, with α of 0.13 eV Å across [0 0 1] and next to nothing along it."]}, "run_times": {"this_property": ["r²SCAN single point, 2 runs (3 atoms): 8 s (5×5×5 k-mesh) and 11 s (448 k-points) on 4 vCPUs (Intel Xeon).", "r²SCAN single point with band energies, 4 runs (3 atoms, 180 k-points): from 9 s (bands at 12 k-points) to 20 s (bands at 122 k-points) on 4 vCPUs (Intel Xeon), summing to 56 s.", "r²SCAN+SOC single point with band energies (3 atoms, 135 k-points, with a search for the band edges over many further k-points): 66 s on 16 vCPUs (Intel Xeon).", "Together these used 23 vCPU-minutes."]}}